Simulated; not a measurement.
{"formula": "KMgCl3", "space_group": "P4/mbm", "property": "relaxed structure and formation energy", "method": {"name": "r²SCAN", "program": "dft", "known_error": "On oxides and halides in our tests, it missed measured formation enthalpies by 0.07 eV per atom and volumes by 1% on average. Its competing phases and elements may have used any of our builds. Put on one zero, their energies agreed within 0.13 meV per atom in nine of ten, but about one magnetic run in fifty ended in another state."}, "notes": ["The hull is built from a list of measured and predicted phases of these elements, in the same method. Most of those were relaxed by a learned potential and then loosely by DFT, which in a few left the potential's cell as it was.", "A label such as Cl1 counts that element's sites, in the structure's order.", "The formation energy is relative to bcc K, hcp Mg and Cl₂ molecules.", "The gap of a halide in r²SCAN is typically 25 to 35% too narrow, by our tests."], "caution": "Some of these results are doubtful; see the notes after them.", "values": {"formation_energy_eV_per_atom": -2.21, "energy_above_hull_meV_per_atom": 13, "cohesive_energy_eV_per_atom": 3.5, "band_gap_eV": 5.46, "gap_is_direct": false, "least_direct_gap_eV": 5.78, "density_g_per_cm3": 2.33, "volume_Å3_per_atom": 24.17, "magnetic_order": "none", "dimensions_of_bonding": 3, "is_polar": false, "nearest_neighbours_Å": {"Mg–Cl": 2.49, "K–Cl": 3.2}, "neighbours": {"K": "12 Cl (4 at 3.20, 4 at 3.46 and 4 at 3.87 Å) [distorted KCl₁₂ cuboctahedron]", "Mg": "6 Cl (4 at 2.49 and 2 at 2.53 Å) [MgCl₆ octahedron]", "Cl1": "2 Mg at 2.53 Å (180° apart) and 4 K at 3.46 Å", "Cl2": "2 Mg at 2.49 Å (158° apart) and 4 K (2 at 3.20 and 2 at 3.87 Å)"}, "lowest_mixture_of_other_formulas": [{"formula": "K2Mg3Cl8", "space_group": "C2/m", "share_of_atoms": 0.78, "formation_energy_eV_per_atom": -2.199, "structure_is_from": "OQMD"}, {"formula": "K4MgCl6", "space_group": "R-3c", "share_of_atoms": 0.22, "formation_energy_eV_per_atom": -2.238, "structure_is_from": "Alexandria"}], "energy_above_that_mixture_meV_per_atom": -3}, "measured": ["Measured on KMgCl3 (phase not stated): density 2.2 g/cm³."], "structure": {"cell": {"a": 6.912, "c": 5.058}, "sites": [["K", "2c", 0, 0.5, 0.5], ["Mg", "2a", 0, 0, 0], ["Cl", "2b", 0, 0, 0.5], ["Cl", "4g", 0.2006, 0.7006, 0]], "relaxed_in": "r²SCAN", "before_relaxation": {"source": "a calculated one from the Materials Cloud three-dimensional crystals database, as copied in the data set Massive Atomic Diversity", "space_group": "P4/mbm", "cell": {"a": 6.863, "c": 5.032}, "sites": [["K", "2c", 0, 0.5, 0.5], ["Mg", "2a", 0, 0, 0], ["Cl", "2b", 0, 0, 0.5], ["Cl", "4g", 0.1978, 0.6978, 0]]}}, "notes_on_the_results": {"notes": ["A learned potential took the relaxation's first steps, and DFT finished it. Its relaxation looked for no distortion of lower symmetry, except any that an order of spins or orbitals brings. A separate calculation of its harmonic phonons, in the same method, gave an imaginary mode. That may mean that the crystal would distort at 0 K. These values are for the structure as given.", "Through its 6 Cl, Mg shares corners with 6 Mg (Mg–Cl–Mg 158 to 180°). That count leaves out K.", "The crystal lies 13 meV per atom above another structure of this formula, one from Alexandria in space group Pnma. That structure has a formation energy of −2.223 eV per atom and 24.2 Å³ per atom, and is listed with 20 atoms in its primitive cell. On its own mesh of k-points, that structure's gap is 5.8 eV in r²SCAN.", "No moments survive from a start with parallel spins.", "The band gap is indirect, from Z to Γ. The least direct gap lies at Γ."]}, "run_times": {"relaxation_and_ground_state": ["r²SCAN single point, 2 runs (10 atoms): 8 s (160 k-points) and 13 s (48 k-points, spin-polarised) on 4 vCPUs (AMD EPYC).", "r²SCAN relaxation (10 atoms, 48 k-points, 4 steps): 13 s on 4 vCPUs (AMD EPYC).", "r²SCAN single point with band energies, 2 runs (10 atoms, 48 k-points): 7 s (bands at 6 k-points) and 11 s (bands at 49 k-points) on 4 vCPUs (AMD EPYC).", "Together these used 3.5 vCPU-minutes."]}}